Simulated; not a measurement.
{"formula": "Y2ZnS4", "space_group": "Pnma", "property": "point defect", "of": {"defect": "Tm on Y's site", "site": ["Y", "4a", 0, 0, 0]}, "method": {"name": "r²SCAN supercell at one k-point, searched from several starting structures in PBEsol, corrected for its size, and set against HSE06's band edges, with the 4f electrons of Tm held in the core, as many as Tm³⁺ has", "program": "VASP 6.6.1, with our DFT code for the band edges and the permittivity, and pydefect 0.10.1 for the correction", "known_error": "This sort of defect wasn't checked systematically, but donors' levels deeper than 0.1 eV were 0.4 eV from measured ones on average, and anion vacancies' 0.6 eV; any level at which the 4f shell of Tm gains or loses an electron is missing, and so is any charge that needs one; formation energies were 0.5 eV off for Schottky and Frenkel pairs, nearly all in halides, and a like calculation of neutral oxygen vacancies was 0.8 eV off."}, "notes": ["The 4f electrons of Tm are held in the core, so any band edge, level or trapping that they would bring is left out.", "An electron that might trap itself beside it wasn't sought. Only the nearest neighbours are listed, so longer bonds may be left out. HSE06 often makes so wide a gap too narrow, by a few tenths of an eV or, in the widest, by over 2 eV, so levels may lie further from one edge or both than is given, and one just inside the true gap may be missed. The edges' error also passes into the formation energies of charged states, and of those with a shallow or localised carrier.", "The remaining notes are on the crystal's structure and ground state.", "The gap in r²SCAN is typically 20 to 30% too narrow, by our tests."], "caution": "Some of these results are doubtful; see the notes after them.", "values": {"host_band_gap_eV": 3.38, "stable_charges": [0], "transition_levels": [], "formation_energy_with_fermi_level_at_valence_band_top_eV": {"0": 0.01}, "formation_energy_with_fermi_level_in_mid_gap_eV": 0.01, "growth_for_these_energies": {"favours_the_defect": "most", "chemical_potentials_from_elements_at_0_K_eV": {"Tm": -6.02, "Y": -6.02}, "in_equilibrium_with": ["the phases into which the crystal would decompose, in its place", "solid Y₂S₃ (structure by analogy)", "solid Tm₂S₃ from the Materials Project"]}}, "structure": {"cell": {"a": 13.518, "b": 7.892, "c": 6.306}, "sites": [["Y", "4a", 0, 0, 0], ["Y", "4c", 0.2336, 0.25, 0.4947], ["Zn", "4c", 0.4081, 0.25, 0.912], ["S", "4c", 0.0687, 0.25, 0.7414], ["S", "4c", 0.4096, 0.25, 0.2738], ["S", "8d", 0.1679, 0.5158, 0.2463]], "relaxed_in": "r²SCAN", "starting_structure": "a calculated one from the Materials Project"}, "ground_state": {"method": "r²SCAN", "program": "our DFT code", "energy_above_hull_meV_per_atom": 17, "magnetic_order": "none"}, "notes_on_the_results": {"notes": ["Charges from +2 to −2 were calculated, in a supercell of 56 atoms whose images lie 10.1 Å apart. There, at one mean-value k-point, away from Γ, VASP relaxed 18 defect structures with PBEsol, and then, with r²SCAN, the best at each charge that the defect held. A relaxation stops, often at its first step in the second functional, once it is predicted to gain under 4 meV more in the first or 8 meV in the second, and that gain is counted. One that runs out of steps may have up to 50 meV left. The size correction (after Kumagai and Oba) uses a static permittivity of 11.8 to 14.0 by axis. Of two sites it is on the one that is lowest at a charge of 0, by 0.07 eV in PBEsol. Its other charges were started only there, and on another site its levels may differ.", "Aligned by the mean electrostatic potential, HSE06's valence-band top lies 0.39 eV below r²SCAN's, and its conduction-band bottom 0.21 eV above r²SCAN's, whose gap is 2.78 eV with the supercell's settings. Unless it is said below, a deep level stays put while those edges move, so its depth changes by that edge's shift.", "The defect is neutral at every Fermi level, with no level in the gap.", "At a charge of 0, it has 6 S at 2.69 to 2.72 Å, where Y had 6 S at 2.72 to 2.75 Å.", "These energies put the crystal 17 meV per atom above its competing phases of other formulas, which is within the functional's error, so it is taken as level with them, which narrows the chemical potentials' range or fixes them.", "With the Fermi level at the valence-band top, the formation energy is 1.30 eV at a charge of +2. By these runs that charge is never stable, and in a larger cell the defect may not keep it.", "The remaining notes are on the crystal's structure and ground state.", "Learned potentials relaxed some other structures of this formula and put them higher, and DFT didn't calculate them, so one may still be lower."]}, "run_times": {"this_property": ["Our DFT code, r²SCAN single point (28 atoms, 18 k-points): 12 s on 4 vCPUs (AMD EPYC 9R45).", "Our DFT code, HSE06 single point (28 atoms, 18 k-points): 1.9 min on 32 vCPUs (AMD EPYC).", "Our DFT code, r²SCAN single point with band energies (28 atoms, 32 k-points, bands at 4 k-points): 35 s on 4 vCPUs (Intel Xeon 6975P-C).", "Our DFT code, r²SCAN DFPT Γ-point phonons, permittivity and Born charges with their ground state (28 atoms, 24 k-points, further k-points of its own for the field's response): 6.5 min on 16 vCPUs (AMD EPYC).", "pydefect, finite-size charge corrections, 20 runs: 2 to 4 s each on 4 vCPUs, summing to 47 s.", "Its runs, timed or not, include those on the perfect crystal, and any on an element, but not those behind its hull of competing phases."]}}